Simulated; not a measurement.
{"formula": "MgAlCrS4", "space_group": "Imma", "property": "magnetic ground state among collinear orders", "method": {"name": "r²SCAN", "program": "dft", "known_error": "On insulators without a U in our tests, it told rightly whether a magnet has a net moment or is an antiferromagnet in 124 of 135, missed measured ordered moments by 0.4 μB on average, and gave an order to 9 of 22 that really have none. Its competing phases and elements may have used any of our builds. Put on one zero, their energies agreed within 0.13 meV per atom in nine of ten, but about one magnetic run in fifty ended in another state."}, "notes": ["The moments are spins alone, and a site's is that within a sphere whose radius is about 0.4 of its atom's shortest bond.", "A label such as S2 counts that element's sites, in the structure's order."], "caution": "Some of these results are doubtful; see the notes after them.", "values": {"magnetic_order": "antiferromagnetic", "kind_of_order_is_decided_in_this_method": true, "net_moment_μB_per_formula_unit": 0.0, "site_moments_μB": {"Cr": [2.77, -2.77], "S2": [0.04, -0.04]}, "list_of_orders": [{"order": "the ground state's order (spins opposed in none of the Cr–Cr pairs at 3.60 Å, all at 6.20 Å and none at 7.10 Å)", "energy_meV_per_magnetic_atom": -7.4}, {"order": "spins opposed in none of the Cr–Cr pairs at 3.60 Å, half at 6.20 Å and all at 7.10 Å", "energy_meV_per_magnetic_atom": -4.7}, {"order": "spins opposed in half of the Cr–Cr pairs at 3.60 Å, half at 6.20 Å and all at 7.10 Å", "energy_meV_per_magnetic_atom": -1.6}, {"order": "parallel spins", "energy_meV_per_magnetic_atom": 0}, {"order": "spins opposed in all of the Cr–Cr pairs at 3.60 Å, half at 6.20 Å and all at 7.10 Å", "energy_meV_per_magnetic_atom": 5.8}]}, "structure": {"cell": {"a": 7.103, "b": 7.195, "c": 10.174}, "sites": [["Mg", "4c", 0.25, 0.25, 0.25], ["Al", "4e", 0, 0.25, 0.6363], ["Cr", "4a", 0, 0, 0], ["S", "8h", 0, 0.0055, 0.2375], ["S", "8i", 0.2357, 0.25, 0.9989]], "relaxed_in": "r²SCAN", "starting_structure": "a calculated one from the Alexandria database"}, "ground_state": {"method": "r²SCAN", "program": "dft", "energy_above_hull_meV_per_atom": 35}, "notes_on_the_results": {"notes": ["By their coarse meshes of k-points, the list's energies can be several meV off.", "Another structure of this formula, one from the Materials Project in space group Imma too but with its atoms arranged differently, lies 29 meV per atom below the crystal.", "Spins are parallel out to 3.60 Å, and opposed in all of the Cr–Cr pairs at 6.20 Å and in none at 7.10 Å. The spins form alternating (001) layers, 5.1 Å apart.", "This is the lowest state found from ten collinear starts. The list's distances and energies, per Cr, are from rougher runs with fewer k-points, on the structure relaxed from parallel spins. With the full k-points, and relaxed only where that promised a gain, this state lies 7.4 meV per Cr below parallel spins. Relaxing this order promised next to no gain, so its structure is the one to which the parallel start relaxed. The list leaves out further states, from +0.1 up.", "Without a U, the gap in r²SCAN of a compound with moments on an open d shell can be several times too narrow."]}}